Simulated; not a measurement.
{"title": "On bare amorphous HfO₂, TiF₄ hands one F to one Hf atom, while the rest of it bonds to an O atom", "sort": "barrier of a ligand's transfer to an oxide", "process": "A model of a step in thermal atomic layer etching. Materials and reagents are varied systematically, so this pair needn't be a known or workable etch.", "equation": "O* + TiF₄ → O–TiF₃* + F*", "notation": "A star marks what is bound to the surface. Each gas is the one written molecule, though some would condense or form dimers, as those of Al and Ga do strongly.", "surface": "bare amorphous HfO₂. The reacting atom is one of the top Hf atoms, chosen for its low coordination. It starts with 5 O as neighbours. Only paths that hand the ligand to that atom were searched.", "series": [{"series": "On oxides, TiF₄ hands one F to a metal atom, while the rest of it bonds to an O atom", "what_changes": "the surface", "here": "bare amorphous HfO₂"}, {"series": "On bare amorphous HfO₂, a reagent hands one F to one Hf atom, while the rest of it bonds to an O atom", "what_changes": "the reagent", "here": "TiF₄"}, {"series": "On bare amorphous HfO₂, MF₄ hands one F to one Hf atom, while the rest of it bonds to an O atom", "what_changes": "the central atom M", "here": "Ti"}], "method": {"slab": "The slab was cut from a glass that the learned potential PET-MAD-S 1.6 quenched from the melt, and that r²SCAN+rVV10 relaxed to zero stress. Its lower part is held, and carries three split water molecules. That potential placed the water, and annealed the slab, and r²SCAN+rVV10 then chose among several forms. For this record DFT relaxed all but the 49 held atoms of the slab's 93 (Hf₂₈H₆O₅₉), in a periodic cell of 11.05 by 10.82 Å at 92° (1.19 nm²) that is 27.5 Å high.", "dft": "Plane-wave PAW DFT, with a cutoff of 570 eV (around which the plane waves fade out), the Γ point alone, Gaussian smearing of 0.02 eV and a dipole correction. Each gas is one molecule in a box, at the same cutoff. Structures were converged on r²SCAN+rVV10's own forces, to 0.03 eV/Å unless a doubt says otherwise, by our optimiser, in which a learned potential only chooses the next point. Each energy is then a single point with a search for lower electronic states, magnetic ones included. The values in HSE06-D3(BJ), rev-vdW-DF2, RPBE and ωB97M-V are such single points on r²SCAN+rVV10's structures, and not those methods' own minima or saddles. RPBE has no dispersion term, so can put a state that dispersion binds, as it does a large adsorbed molecule, far too high.", "search": "Paths were searched with the potential PET-MAD (PET-MAD-S 1.6, learned from r²SCAN without spin), with D3(BJ) added. From 32 choices of reacting atoms it relaxed 216 poses with the bonds half made, tried to climb from 33 of them to saddles, and drove the bonds from 20 other starts, and found 30 paths, repeats included. The choices were of these sorts: Ti goes to a bridging O of the same Hf atom; Ti goes to a bridging O that isn't bonded to that Hf atom. 3 of the lowest paths were then tried in DFT. The record gives one that runs downhill from the gas if there is one, and otherwise the lowest, preferring those without side reactions. Each saddle has a negative curvature in DFT, and was followed down on both sides. A lower path, or another reaction altogether, may exist. Any barrier between the gas and the path's start wasn't searched for in DFT.", "zero_point_terms": "They are harmonic, from the vibrations of 13 atoms at and around the reacting bonds, with all the others held.", "warnings": "The optimiser's points go through the program's interface for dynamics, which can warn of a trajectory's energy whenever the search jumps to an unrelated structure. A real change of electronic state at a given structure shows against its single point, and is then listed as a doubt."}, "known_errors": ["This sort of step hasn't been checked against measurements on surfaces.", "A search with twice the effort and another seed led DFT to a highest saddle or a product over 0.1 eV lower in 8 of 28 repeated cases (by up to 1.19 eV), and to another sort of outcome in 3. On bare oxides alone, it found a lower one in 4 of 7. A finer k-mesh changed 14 cases' energies by 0.003 eV on average (0.4% of their mean size), and by at most 0.01.", "Molecules and crystals passed our check of the changes between like cases, against measured or tabulated enthalpies, which include the vibrations that these energies lack. r²SCAN+rVV10's mean errors, with their shares of the enthalpies' mean size, were 0.17 eV (5%) for 19 sublimations of halides, 0.10 eV (9%) for 13 gaseous dimers and adducts, 0.31 eV (33%) for 9 gas reactions that each exchange two to four F for Cl (half of it from InF₃ alone) and 0.33 eV (35%) for 4 reactions that form gaseous acetylacetonates. In the first two groups its values mostly lie above the enthalpies. On r²SCAN+rVV10's structures the four shares were 4, 8, 50 and 52% in HSE06-D3(BJ); 11, 10, 39 and 46% in rev-vdW-DF2; 43, 42, 41 and 53% in RPBE; 4, 5, 35 and 24% in ωB97M-V.", "Energies are electronic ones, extrapolated to no smearing, with no zero-point, thermal or entropy terms and no spin–orbit coupling. They hold for this slab and coverage, and the slab's size wasn't varied for this case.", "Products in which the halogen has also taken the site of one of the surface's O weren't sought, so the series leave out the few that turned up. "], "doubts": ["This is one patch of 1.2 nm² of one glass, whose sites differ from each other and from other patches'.", "Some of these results are doubtful; see the notes after them."], "reacting_bonds": {"site_and_mechanism": "Ti goes to a bridging O of the same Hf atom", "bonds_to_form": ["F97–Hf84", "Ti94–O81"], "bonds_to_break": ["Ti94–F97"], "bonds_free_to_break_or_stay": ["O81–Hf84"]}, "outcome": "One saddle was found on the path.", "values": [{"quantity": "barrier", "definition": "The energy of the saddle less that of the adsorbed complex. The path itself starts 0.76 eV above the latter, and no barrier between those two was calculated.", "eV": {"r²SCAN+rVV10": 0.9, "HSE06-D3(BJ)": 0.93, "rev-vdW-DF2": 0.89, "RPBE": 0.83, "ωB97M-V": 1.03}, "agreement": "The slab's 4 methods with dispersion span 0.14 eV, or 16% of r²SCAN+rVV10's value.", "zero_point_term_to_add_eV": {"r²SCAN+rVV10": -0.01}}, {"quantity": "saddle's energy from the gas", "definition": "The energy of the saddle less that of the reactants apart. It's negative where the saddle lies below the gas's level.", "eV": {"r²SCAN+rVV10": -2.4, "HSE06-D3(BJ)": -2.32, "rev-vdW-DF2": -1.84, "RPBE": -0.73, "ωB97M-V": -2.3}, "agreement": "The slab's 4 methods with dispersion agree on the sign, and span 0.56 eV, or 23% of r²SCAN+rVV10's value. RPBE, without dispersion, has the same sign as r²SCAN+rVV10.", "zero_point_term_to_add_eV": {"r²SCAN+rVV10": 0.04}}, {"quantity": "reverse barrier", "definition": "The energy of the saddle less that of the path's end.", "eV": {"r²SCAN+rVV10": 0.03, "HSE06-D3(BJ)": 0.08, "rev-vdW-DF2": 0.08, "RPBE": 0.21, "ωB97M-V": 0.02}, "agreement": "The slab's 4 methods with dispersion span 0.06 eV.", "zero_point_term_to_add_eV": {"r²SCAN+rVV10": -0.01}}, {"quantity": "adsorption energy", "definition": "The energy of the adsorbed complex less that of the reactants apart. It's negative where the gas binds. That state is a chemically bound adduct, with Ti94–O82 formed. Only places near the reacting sites were searched.", "eV": {"r²SCAN+rVV10": -3.3, "HSE06-D3(BJ)": -3.25, "rev-vdW-DF2": -2.72, "RPBE": -1.56, "ωB97M-V": -3.33}, "agreement": "The slab's 4 methods with dispersion agree on the sign, and span 0.61 eV, or 18% of r²SCAN+rVV10's value. RPBE, without dispersion, has the same sign as r²SCAN+rVV10.", "zero_point_term_to_add_eV": {"r²SCAN+rVV10": 0.05}}, {"quantity": "reaction energy", "definition": "The energy of the path's end less that of the reactants apart. It's negative where the step releases energy. The product is the minimum in which this path ends, and may not be the lowest.", "eV": {"r²SCAN+rVV10": -2.43, "HSE06-D3(BJ)": -2.4, "rev-vdW-DF2": -1.92, "RPBE": -0.94, "ωB97M-V": -2.32}, "agreement": "The slab's 4 methods with dispersion agree on the sign, and span 0.51 eV, or 21% of r²SCAN+rVV10's value. RPBE, without dispersion, has the same sign as r²SCAN+rVV10.", "zero_point_term_to_add_eV": {"r²SCAN+rVV10": 0.05}}, {"quantity": "reaction energy to the lowest product found", "definition": "The same equation's energy, to the lowest product of a separate search over sites and conformers, which a learned potential proposed and DFT relaxed. No path to that product was calculated. This case's series take this value. Its route or site: Ti goes to a bridging O that isn't bonded to that Hf atom. In it O72 is bonded to Ti94, Hf55 and Hf74; Hf84 is bonded to F98, O81, O68, O78, O83 and O54; Ti94 is bonded to F96, O82, F95, O72 and F97; F98 is bonded to Hf84.", "eV": {"r²SCAN+rVV10": -3.62, "HSE06-D3(BJ)": -3.63, "rev-vdW-DF2": -3.04, "RPBE": -1.99, "ωB97M-V": -3.6}, "agreement": "The slab's 4 methods with dispersion agree on the sign, and span 0.59 eV, or 16% of r²SCAN+rVV10's value. RPBE, without dispersion, has the same sign as r²SCAN+rVV10."}], "rate_constants": {"about": "log₁₀ of rates in s⁻¹ over one saddle at one site, by harmonic transition-state theory. Each takes its method's energies, and r²SCAN+rVV10's quantum vibrations of the atoms that the zero-point terms cover, with those under 50 cm⁻¹ raised to that. The spread is that of the methods with dispersion. It isn't the whole error, since tunnelling, other paths, anharmonic motion and the other atoms' entropy are left out. None is given where a barrier is too low for the theory, or from a molecule that the method binds by under 3kT. They haven't been checked against measurements, and aren't rates of growth or etching.", "tables": [{"of": "From the adsorbed complex over the saddle. The molecule can desorb instead, so this doesn't rank gases by how readily they react.", "rates": [{"celsius": 150, "log10_per_second": {"r²SCAN+rVV10": 2.0, "HSE06-D3(BJ)": 1.6, "rev-vdW-DF2": 2.1, "RPBE": 2.8, "ωB97M-V": 0.4}, "spread_in_decades": 1.7}, {"celsius": 250, "log10_per_second": {"r²SCAN+rVV10": 4.0, "HSE06-D3(BJ)": 3.7, "rev-vdW-DF2": 4.1, "RPBE": 4.7, "ωB97M-V": 2.8}, "spread_in_decades": 1.3}, {"celsius": 350, "log10_per_second": {"r²SCAN+rVV10": 5.4, "HSE06-D3(BJ)": 5.1, "rev-vdW-DF2": 5.5, "RPBE": 6.0, "ωB97M-V": 4.4}, "spread_in_decades": 1.1}]}, {"of": "Backwards from the path's end over the saddle.", "rates": [{"celsius": 150, "log10_per_second": {"r²SCAN+rVV10": null, "HSE06-D3(BJ)": 11.1, "rev-vdW-DF2": 11.0, "RPBE": 9.5, "ωB97M-V": null}}, {"celsius": 250, "log10_per_second": {"r²SCAN+rVV10": null, "HSE06-D3(BJ)": 11.2, "rev-vdW-DF2": 11.2, "RPBE": 10.0, "ωB97M-V": null}}, {"celsius": 350, "log10_per_second": {"r²SCAN+rVV10": null, "HSE06-D3(BJ)": 11.4, "rev-vdW-DF2": 11.3, "RPBE": 10.3, "ωB97M-V": null}}]}]}, "notes": ["The bond Ti94–O81 is already made at the path's start, so the reagent is chemically bound there, and any barrier to that bond's forming is unknown."], "states": {"about": "All of these are r²SCAN+rVV10's, unless a key names another method. An atom's number is its place in the cell, and a bonded neighbour is any atom within about 1.3 times the sum of the covalent radii, which at a saddle can be a mere contact. Energies count from the surface before the step, with any arriving gas far away. An imaginary wavenumber is from DFT's curvature along a direction that the optimiser's model gave, so its size is a lower limit. A slab's gap and edges are those of the whole thin slab at its k-points, surface states and underside included, so they aren't the material's own. Where a molecule has no bound empty level, its LUMO is a state of its box. The dipole is the whole cell's, and is positive where its positive end is on top.", "in_order": [{"state": "the surface before the step", "is": "a minimum", "lengths_Å": {"O81–Hf84": 2.06}, "bonded_neighbours_Å": {"O81": "Hf55 2.05, Hf84 2.06, Hf79 2.52", "Hf84": "O68 2.01, O83 2.01, O54 2.02, O81 2.06, O78 2.22"}, "bader_charges_e": {"O81": -1.37, "Hf84": 2.67}, "gap_eV": {"r²SCAN+rVV10": 4.29, "HSE06-D3(BJ)": 5.35}, "band_edges_from_the_vacuum_eV": {"r²SCAN+rVV10": {"highest_filled": -7.09, "lowest_empty": -2.8}, "HSE06-D3(BJ)": {"highest_filled": -7.79, "lowest_empty": -2.43}}, "dipole_e_Å": -0.37}, {"state": "the arriving gas", "is": "a molecule of TiF₄", "lengths_Å": {"Ti94–F97": 1.75}, "bonded_neighbours_Å": {"Ti94": "F96 1.75, F98 1.75, F95 1.75, F97 1.75", "F97": "Ti94 1.75"}, "bader_charges_e": {"Ti94": 2.42, "F97": -0.61}, "homo_lumo_gap_eV": {"r²SCAN+rVV10": 6.94, "HSE06-D3(BJ)": 8.61}}, {"state": "the adsorbed complex", "is": "a minimum off the path, the lowest that was found with the gas whole, which may lie at another site", "energy_eV": -3.3, "lengths_Å": {"Ti94–F97": 2.12, "Ti94–O82": 1.87, "F95–Hf84": 2.08}, "bonded_neighbours_Å": {"O82": "Ti94 1.87, Hf74 2.19, Hf64 2.21", "Hf84": "O81 2.02, O68 2.10, O78 2.23, O54 2.23, O83 2.29, F95 2.08, F97 2.08", "Ti94": "F96 1.76, F98 1.76, F95 2.07, F97 2.12, O82 1.87, O83 2.09", "F95": "Ti94 2.07, Hf84 2.08", "F97": "Hf84 2.08, Ti94 2.12"}, "bader_charges_e": {"O82": -1.26, "Hf84": 2.77, "Ti94": 2.43, "F95": -0.75, "F97": -0.73, "sum over the atoms from the gas": -0.28}, "gap_eV": {"r²SCAN+rVV10": 3.85, "HSE06-D3(BJ)": 5.11}, "dipole_e_Å": -0.86, "other_bonds_since_the_reactants": "O82–Ti94, O83–Ti94 and Hf84–F95 formed"}, {"state": "the path's start", "is": "a minimum", "energy_eV": -2.53, "lengths_Å": {"F97–Hf84": 2.11, "Ti94–O81": 2.09, "Ti94–F97": 2.06, "O81–Hf84": 2.17}, "other_bonds_since_the_reactants": "O72–Ti94 and Hf79–F98 formed"}, {"state": "the saddle", "is": "a saddle", "energy_eV": -2.4, "lengths_Å": {"F97–Hf84": 1.94, "Ti94–O81": 1.88, "Ti94–F97": 2.76, "O81–Hf84": 2.35}, "angles_deg": {"Ti94–F97–Hf84": 100, "O81–Hf84–F97": 71, "F97–Ti94–O81": 63, "Hf84–O81–Ti94": 117}, "imaginary_wavenumber_per_cm": 46, "bonded_neighbours_Å": {"O81": "Ti94 1.88, Hf55 2.11, Hf84 2.35", "Hf84": "F97 1.94, O83 2.02, O68 2.05, O78 2.13, O54 2.27, O81 2.35", "Ti94": "F96 1.75, F95 1.76, F98 2.08, O81 1.88, O72 1.97", "F97": "Hf84 1.94"}, "bader_charges_e": {"O81": -1.27, "Hf84": 2.73, "Ti94": 2.39, "F97": -0.72, "sum over the atoms from the gas": -0.29}, "gap_eV": {"r²SCAN+rVV10": 3.57, "HSE06-D3(BJ)": 4.81}, "dipole_e_Å": -0.91, "other_bonds_since_the_reactants": "O72–Ti94 and Hf79–F98 formed"}, {"state": "the path's end", "is": "a minimum", "energy_eV": -2.43, "lengths_Å": {"F97–Hf84": 1.9, "Ti94–O81": 1.79, "Ti94–F97": 3.32, "O81–Hf84": 2.59}, "bonded_neighbours_Å": {"O81": "Ti94 1.79, Hf55 2.12, Hf84 2.59", "Hf84": "F97 1.90, O83 1.98, O68 2.01, O78 2.13, O54 2.37, O81 2.59", "Ti94": "F96 1.76, F95 1.77, F98 2.04, O81 1.79, O72 2.01", "F97": "Hf84 1.90"}, "bader_charges_e": {"O81": -1.21, "Hf84": 2.7, "Ti94": 2.37, "F97": -0.69, "sum over the atoms from the gas": -0.32}, "gap_eV": {"r²SCAN+rVV10": 3.77, "HSE06-D3(BJ)": 4.98}, "dipole_e_Å": -0.86, "other_bonds_since_the_reactants": "O72–Ti94 and Hf79–F98 formed"}]}, "structures": {"about": "Positions in Å of the reacting groups and the atoms that hold them, with the vacuum along +z. The minima and saddles are r²SCAN+rVV10's. The slab is periodic in its plane, so two bonded atoms may be printed a cell apart.", "the path's start": "O54 0.48 6.87 13.92; Hf55 5.26 4.32 15.68; O68 3.06 8.09 14.31; O72 4.54 3.26 17.26; O78 0.93 4.99 15.66; Hf79 1.84 3.18 15.07; O81 3.50 5.34 15.86; O83 1.01 8.58 15.90; Hf84 1.97 6.83 15.50; Ti94 3.24 4.68 17.82; F95 2.37 4.31 19.30; F96 4.55 5.60 18.54; F97 2.14 6.40 17.56; F98 2.03 3.17 17.08", "the saddle": "O54 0.44 6.89 13.92; Hf55 5.29 4.19 15.68; O68 3.08 8.08 14.33; O72 4.62 3.04 17.28; O78 0.98 5.03 15.70; Hf79 1.85 3.19 15.09; O81 3.51 5.20 16.16; O83 0.97 8.63 15.85; Hf84 1.98 6.90 15.59; Ti94 3.35 4.44 17.87; F95 2.07 4.51 19.07; F96 4.61 5.26 18.78; F97 2.28 6.95 17.50; F98 2.09 2.99 17.08", "the path's end": "O54 0.41 6.91 13.90; Hf55 5.30 4.08 15.74; O68 3.06 8.08 14.31; O72 4.65 2.82 17.28; O78 1.06 5.08 15.70; Hf79 1.85 3.20 15.13; O81 3.56 5.07 16.44; O83 0.92 8.62 15.86; Hf84 2.02 6.99 15.64; Ti94 3.36 4.19 17.99; F95 1.90 4.69 18.87; F96 4.58 4.76 19.13; F97 2.78 7.39 17.33; F98 2.06 2.86 17.13"}, "notes_on_the_results": {"doubts": ["The path's start lies 0.76 eV above the adsorbed complex. No path up to it was converged, so a higher saddle may lie there.", "In the adsorbed complex a ligand has all but passed to the reacting atom, so the adsorption energy includes most of its transfer."]}, "run_times": ["search for a molecule's low forms with the learned potential OrbMol-v2 (5 atoms): 13 s on 8 vCPUs (Intel Xeon).", "search for the step's paths with the learned potential PET-MAD and D3(BJ) (98 atoms): 4,300 s on 16 vCPUs (AMD EPYC).", "r²SCAN+rVV10 relaxation, with the learned potential PET-MAD choosing the steps, 7 runs (93 to 98 atoms): 51 to 335 s each on 16 vCPUs (AMD EPYC, Intel Xeon).", "r²SCAN+rVV10 single point, with a search for lower electronic states, 10 runs (93 to 98 atoms): 85 to 240 s each on 16 vCPUs (AMD EPYC, Intel Xeon).", "r²SCAN+rVV10 relaxation of a molecule in the DFT code, with the learned potential PET-MAD choosing the steps (5 atoms): 21 s on 8 vCPUs (AMD EPYC).", "r²SCAN+rVV10 single point of a molecule in the DFT code, with a search for lower electronic states (5 atoms): 24 s on 8 vCPUs (AMD EPYC).", "r²SCAN+rVV10 search for saddles and their ends in the DFT code, with the learned potential PET-MAD choosing the steps (98 atoms): 886 s on 16 vCPUs (Intel Xeon).", "search for the lowest product with the learned potential PET-MAD and D3(BJ) (98 atoms): 342 s on 16 vCPUs (Intel Xeon).", "rev-vdW-DF2 single point, with a search for lower electronic states, 2 runs (93 to 98 atoms): 45 to 68 s each on 16 vCPUs (AMD EPYC, Intel Xeon 6975P-C).", "RPBE single point, with a search for lower electronic states, 2 runs (93 to 98 atoms): 34 to 58 s each on 16 vCPUs (AMD EPYC).", "HSE06-D3(BJ) single point, with a search for lower electronic states (98 atoms): 25 s on one H100.", "ωB97M-V single point, with a search for lower electronic states (98 atoms): 45 s on one H100.", "rev-vdW-DF2 single point of a molecule in the DFT code, with a search for lower electronic states (5 atoms): 14 s on 8 vCPUs (AMD EPYC).", "RPBE single point of a molecule in the DFT code, with a search for lower electronic states (5 atoms): 9 s on 8 vCPUs (AMD EPYC).", "HSE06-D3(BJ) single point of a molecule in the DFT code, with a search for lower electronic states (5 atoms): 20 s on 8 vCPUs (AMD EPYC).", "ωB97M-V single point of a molecule in the DFT code, with a search for lower electronic states (5 atoms): 39 s on 8 vCPUs (AMD EPYC).", "HSE06-D3(BJ) single point, with a search for lower electronic states (93 atoms): 19 s on one H200.", "ωB97M-V single point, with a search for lower electronic states (93 atoms): 39 s on one H200.", "rev-vdW-DF2 single points on 3 structures in the DFT code, with a search for lower electronic states (98 atoms): 198 s on 16 vCPUs (AMD EPYC).", "RPBE single points on 3 structures in the DFT code, with a search for lower electronic states (98 atoms): 251 s on 16 vCPUs (Intel Xeon).", "HSE06-D3(BJ) single points on 3 structures in the DFT code, with a search for lower electronic states (98 atoms): 1,559 s on 16 vCPUs (AMD EPYC).", "ωB97M-V single points on 3 structures in the DFT code, with a search for lower electronic states (98 atoms): 125 s on one H100.", "r²SCAN+rVV10 force constants by finite differences in the DFT code, 4 runs (93 to 98 atoms): 326 to 1,004 s each on 16 vCPUs (AMD EPYC).", "r²SCAN+rVV10 force constants by finite differences in the DFT code (5 atoms): 76 s on 8 vCPUs (AMD EPYC)."]}